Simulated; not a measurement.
{"material": "amorphous SiO₂/largely crystalline HfO₂ with an oxide layer of 50% Be and 50% Ti", "family": "dipole layers between amorphous silica and largely crystalline hafnia", "design": {"dopant": "Ti", "codopant": "Be", "share": 50}, "added_cations_1e14_per_cm2": {"Be": 3.63, "Ti": 3.63}, "method": "Learned potentials made this structure. NEP89 quenched the two films, and PET-MAD relaxed them, and then, with every mass set to 25 u, melted the middle of the stack at 5000 K, held it at 3200 K for 4.5 ps, cooled it to 1400 K in 9 ps and then to 100 K, and relaxed it. r²SCAN at 500 eV (PAW, Γ point, dipole correction) then relaxed it for up to 12 steps, towards 0.12 eV/Å. Atoms tagged 0 stayed where the potentials put them, and those tagged 2 moved as one body. The undoped stacks' and crystalline oxides' values were calculated beforehand in the DFT code, with the same PAW files. A threshold shift is the vacuum step of a blank, which is the same stack with a layer of HfO₂, less this stack's.", "check_against_measurements": "This method missed its check: for six elements, differences between mean shifts were 0.32 V off, where 0.25 was allowed and predicting no change gives 0.44. That supports a large change's direction, and not its size. The other quantities are unchecked. No measured shift was compared for Be. Measured with Ti alone, in other stacks: about +0.25 V for 1 nm of its oxide (Maeng et al., Applied Physics Letters 96, 082905, 2010).", "limits": "There is no silicon channel, gate metal or fixed charge, and the layer was put at the interface by hand. The potentials have no explicit long-range electrostatics. PET-MAD's energies favour large dipoles more than r²SCAN's do, so it probably exaggerates differences between layers. The slab's free faces can set its gap. The melt's height is fixed by an assumed volume for each oxide, which the added thickness mostly repeats.", "note": "This is one small glass. Its step scatters from glass to glass by 0.6 to 1.2 V, depending on the layer, so only the mean of many is a prediction. A state's shares are as the DFT code divides it among the atoms, and another division would give other shares.", "zero_of_the_shifts": "The blank only adds HfO₂ to HfO₂, which should shift nothing, yet its vacuum step lies 0.26 ± 0.05 V from that of the stack with no layer, for an unknown cause. So the zero of these shifts is unsure by about that much, and those from the blank were mostly more negative than the measured ones.", "threshold_shift_of_all_cells_V": {"mean": 0.081, "standard_error": 0.068, "cells": 128, "mean_from_the_stack_with_no_layer": 0.345}, "r2SCAN": {"vacuum_step_hafnia_less_silica_eV": -1.597, "slab_gap_eV": 3.239, "highest_filled_state_shares": {"O": 0.93, "Si": 0.0, "Hf": 0.03, "Ti": 0.02, "Be": 0.01}, "lowest_empty_state_shares": {"O": 0.2, "Si": 0.01, "Hf": 0.0, "Ti": 0.78, "Be": 0.0}, "threshold_shift_V": 0.452, "largest_force_left_eV_per_angstrom": 0.117, "dopants": {"Be": {"effective_coordination_number": 3.17, "oxygen_bond_angstrom": 1.57, "share_of_its_oxygens_on_Si": 0.56, "share_of_its_oxygens_on_Hf": 0.33}, "Ti": {"effective_coordination_number": 4.14, "oxygen_bond_angstrom": 1.851, "share_of_its_oxygens_on_Si": 0.38, "share_of_its_oxygens_on_Hf": 0.38}}, "Si_O_Si_bridges": 40, "oxygens_on_one_Si": 16, "O_O_bonds": 0}, "structure_from_the_learned_potentials": {"cell_angstrom": [10.5, 10.5, 28.0], "elements": "O O O O O O O O O Si O O Si Si O Si Si Si O O O O O O O Si O O O O O Si O O O O O O O O O O Si Si Si O Si O O O Si O O O Si Si O O Si Si Si O Si O Si Si O O Si O Si Si O Hf O O Hf Hf Hf O O Hf Hf O O O O Hf O O O O Hf Hf Hf Hf Hf O O O O Hf Hf O O O Hf O Hf O O O Hf Hf O O Hf O O Hf O Hf O O O Hf Hf O O O O O O Hf O O O O O O O O O O O Ti O O Ti Ti O Be O O O Ti O O Be O O Be O Be", "tags": "01101110110101000101001000100111001000011100110111111101000100000100111121112212122111121122111111222112222212221121222222121221111122122212111111111111111111111111", "positions_angstrom": [[2.528, 2.356, 7.673], [2.448, 8.15, 10.779], [9.254, 9.707, 10.734], [9.384, 2.866, 5.4], [2.353, 2.102, 12.269], [0.712, 3.963, 11.774], [10.149, 1.6, 12.015], [5.701, 1.542, 8.058], [4.083, 2.207, 10.148], [1.558, 7.203, 9.79], [9.777, 0.232, 5.67], [1.979, 5.739, 10.264], [1.121, 2.605, 8.447], [0.928, 2.34, 11.536], [4.651, 5.591, 5.13], [5.046, 5.304, 8.285], [5.757, 1.38, 6.445], [10.205, 9.338, 9.535], [10.267, 6.33, 7.486], [7.424, 1.262, 13.138], [6.161, 8.542, 7.788], [0.676, 4.146, 8.29], [3.872, 9.299, 8.885], [8.3, 8.687, 6.118], [2.06, 7.514, 8.271], [2.782, 2.344, 6.054], [3.239, 10.49, 11.158], [6.246, 7.569, 5.345], [6.214, 5.723, 7.253], [7.258, 8.976, 12.591], [0.026, 7.731, 9.747], [9.86, 4.981, 11.552], [2.756, 3.814, 5.366], [6.211, 10.37, 5.971], [6.622, 1.978, 10.547], [10.495, 1.789, 7.606], [9.468, 9.701, 8.124], [2.093, 6.323, 5.961], [4.251, 1.66, 5.832], [1.234, 10.004, 9.44], [1.196, 2.158, 9.962], [5.85, 8.723, 10.428], [6.706, 8.83, 6.291], [8.045, 3.649, 5.987], [2.701, 9.565, 9.989], [6.33, 3.625, 12.569], [3.29, 5.213, 5.949], [4.614, 8.635, 12.857], [2.495, 0.791, 16.881], [4.787, 6.691, 9.118], [3.648, 1.482, 11.535], [5.585, 4.038, 9.141], [4.917, 1.43, 12.529], [8.921, 4.403, 12.784], [1.117, 7.121, 7.0], [6.374, 2.068, 12.166], [1.428, 1.684, 5.406], [7.371, 4.934, 5.158], [9.78, 4.975, 8.252], [3.048, 4.293, 17.981], [6.162, 5.963, 5.647], [6.855, 2.518, 6.01], [9.676, 9.382, 6.554], [8.59, 4.231, 7.427], [10.389, 1.69, 5.974], [5.164, 8.291, 9.031], [3.717, 4.89, 7.479], [0.492, 8.458, 6.308], [5.911, 8.237, 11.975], [9.396, 5.005, 9.944], [5.516, 2.429, 9.415], [9.117, 3.877, 14.353], [3.49, 9.139, 22.87], [5.382, 1.615, 18.654], [8.668, 5.793, 17.175], [3.395, 5.424, 19.119], [1.741, 2.739, 22.439], [1.742, 7.988, 22.437], [0.016, 4.877, 17.135], [6.993, 6.698, 22.806], [3.575, 7.969, 18.637], [3.49, 5.324, 21.339], [5.241, 7.987, 22.438], [3.299, 8.324, 15.464], [8.477, 0.672, 17.054], [6.944, 2.938, 19.08], [7.054, 5.584, 19.225], [10.495, 0.074, 21.339], [10.328, 4.562, 15.156], [2.499, 6.682, 13.444], [10.489, 3.889, 22.863], [5.24, 9.454, 21.05], [1.995, 1.558, 18.548], [3.481, 9.507, 17.194], [5.374, 6.906, 18.734], [1.526, 7.337, 18.819], [7.586, 1.665, 15.488], [6.923, 8.152, 18.918], [10.492, 6.7, 22.806], [3.492, 1.449, 22.812], [1.742, 4.203, 21.048], [6.933, 9.471, 17.258], [7.215, 4.309, 17.463], [8.744, 9.458, 21.046], [1.743, 1.476, 20.858], [8.744, 6.729, 20.852], [8.741, 2.737, 22.432], [10.492, 9.141, 22.863], [8.617, 1.74, 18.79], [6.988, 3.887, 22.859], [5.238, 1.475, 20.852], [6.992, 1.448, 22.803], [8.733, 7.07, 18.767], [4.288, 6.441, 15.829], [5.241, 6.726, 20.854], [0.15, 6.271, 12.086], [5.24, 2.738, 22.433], [8.741, 4.206, 21.044], [8.747, 1.478, 20.85], [10.491, 5.323, 21.337], [1.744, 6.725, 20.854], [6.992, 0.071, 21.337], [10.282, 8.33, 19.14], [3.491, 3.89, 22.865], [3.254, 4.863, 16.493], [6.99, 5.323, 21.337], [3.491, 0.072, 21.343], [10.424, 5.695, 19.205], [1.243, 6.422, 17.119], [8.755, 8.542, 17.188], [5.582, 5.556, 17.2], [3.808, 2.912, 18.449], [1.744, 9.452, 21.046], [8.743, 7.99, 22.434], [7.045, 0.304, 19.127], [3.491, 6.698, 22.809], [10.492, 1.448, 22.809], [5.239, 4.204, 21.043], [9.328, 2.215, 14.42], [6.992, 9.139, 22.863], [7.014, 10.206, 15.213], [3.53, 0.369, 19.227], [1.552, 9.108, 17.744], [0.056, 9.92, 15.722], [1.523, 3.596, 18.018], [5.338, 5.141, 12.66], [6.098, 6.619, 11.916], [7.74, 3.877, 15.272], [2.886, 8.432, 13.603], [10.272, 9.68, 17.399], [5.404, 8.042, 16.851], [9.219, 1.231, 13.132], [3.667, 4.722, 12.15], [1.433, 9.401, 13.497], [6.292, 2.468, 16.788], [1.975, 5.522, 12.086], [0.035, 0.743, 18.828], [9.139, 3.311, 17.705], [0.113, 9.759, 14.196], [5.23, 5.736, 14.356], [9.219, 10.086, 13.445], [7.562, 9.991, 13.778], [5.214, 0.124, 17.294], [8.727, 9.414, 12.062]]}, "structure_after_r2SCAN": {"cell_angstrom": [10.5, 10.5, 28.0], "elements": "O O O O O O O O O Si O O Si Si O Si Si Si O O O O O O O Si O O O O O Si O O O O O O O O O O Si Si Si O Si O O O Si O O O Si Si O O Si Si Si O Si O Si Si O O Si O Si Si O Hf O O Hf Hf Hf O O Hf Hf O O O O Hf O O O O Hf Hf Hf Hf Hf O O O O Hf Hf O O O Hf O Hf O O O Hf Hf O O Hf O O Hf O Hf O O O Hf Hf O O O O O O Hf O O O O O O O O O O O Ti O O Ti Ti O Be O O O Ti O O Be O O Be O Be", "tags": "01101110110101000101001000100111001000011100110111111101000100000100111121112212122111121122111111222112222212221121222222121221111122122212111111111111111111111111", "positions_angstrom": [[2.528, 2.356, 7.673], [2.452, 8.202, 10.778], [9.297, 9.803, 10.705], [9.384, 2.866, 5.4], [2.338, 2.176, 12.266], [0.722, 4.057, 11.741], [10.111, 1.727, 11.941], [5.701, 1.542, 8.058], [4.054, 2.23, 10.119], [1.563, 7.234, 9.791], [9.777, 0.232, 5.67], [2.015, 5.783, 10.275], [1.121, 2.605, 8.447], [0.923, 2.433, 11.516], [4.651, 5.591, 5.13], [5.046, 5.304, 8.285], [5.757, 1.38, 6.445], [10.229, 9.378, 9.519], [10.267, 6.33, 7.486], [7.416, 1.341, 12.995], [6.161, 8.542, 7.788], [0.676, 4.146, 8.29], [3.87, 9.32, 8.87], [8.3, 8.687, 6.118], [2.06, 7.514, 8.271], [2.782, 2.344, 6.054], [3.218, 10.528, 11.168], [6.246, 7.569, 5.345], [6.214, 5.723, 7.253], [7.293, 9.05, 12.522], [0.038, 7.776, 9.751], [9.902, 5.107, 11.486], [2.756, 3.814, 5.366], [6.211, 10.37, 5.971], [6.604, 2.01, 10.49], [10.495, 1.789, 7.606], [9.468, 9.701, 8.124], [2.093, 6.323, 5.961], [4.251, 1.66, 5.832], [1.255, 10.039, 9.393], [1.226, 2.183, 9.962], [5.874, 8.802, 10.365], [6.706, 8.83, 6.291], [8.045, 3.649, 5.987], [2.709, 9.611, 9.969], [6.329, 3.683, 12.53], [3.29, 5.213, 5.949], [4.654, 8.652, 12.754], [2.478, 1.105, 16.604], [4.782, 6.704, 9.113], [3.615, 1.537, 11.516], [5.578, 4.051, 9.145], [4.896, 1.504, 12.496], [8.873, 4.574, 12.634], [1.117, 7.121, 7.0], [6.336, 2.144, 12.084], [1.428, 1.684, 5.406], [7.371, 4.934, 5.158], [9.78, 4.975, 8.252], [3.018, 4.59, 17.689], [6.162, 5.963, 5.647], [6.855, 2.518, 6.01], [9.676, 9.382, 6.554], [8.59, 4.231, 7.427], [10.389, 1.69, 5.974], [5.157, 8.304, 9.013], [3.717, 4.89, 7.479], [0.492, 8.458, 6.308], [5.971, 8.293, 11.895], [9.41, 5.09, 9.907], [5.484, 2.445, 9.382], [9.093, 4.076, 14.195], [3.474, 9.465, 22.582], [5.348, 1.933, 18.371], [8.659, 6.122, 16.886], [3.338, 5.744, 18.815], [1.724, 3.064, 22.152], [1.725, 8.313, 22.149], [-0.006, 5.186, 16.876], [6.976, 7.024, 22.518], [3.57, 8.281, 18.365], [3.474, 5.649, 21.051], [5.225, 8.312, 22.15], [3.265, 8.624, 15.217], [8.373, 1.015, 16.797], [6.916, 3.25, 18.795], [7.052, 5.901, 18.941], [10.478, 0.399, 21.051], [10.352, 4.749, 14.916], [2.575, 6.795, 13.448], [10.472, 4.214, 22.575], [5.223, 9.779, 20.762], [1.977, 1.872, 18.26], [3.467, 9.824, 16.92], [5.348, 7.212, 18.449], [1.537, 7.618, 18.529], [7.439, 1.916, 15.256], [6.898, 8.452, 18.672], [10.475, 7.025, 22.518], [3.476, 1.774, 22.524], [1.725, 4.528, 20.76], [6.892, 9.763, 17.04], [7.187, 4.629, 17.195], [8.727, 9.783, 20.758], [1.727, 1.802, 20.57], [8.728, 7.054, 20.564], [8.724, 3.062, 22.145], [10.476, 9.466, 22.576], [8.588, 2.067, 18.52], [6.972, 4.213, 22.571], [5.221, 1.8, 20.564], [6.976, 1.773, 22.515], [8.713, 7.388, 18.486], [4.24, 6.711, 15.545], [5.224, 7.051, 20.566], [0.213, 6.376, 12.051], [5.223, 3.063, 22.145], [8.724, 4.531, 20.757], [8.73, 1.803, 20.562], [10.474, 5.648, 21.05], [1.727, 7.05, 20.566], [6.975, 0.397, 21.049], [10.282, 8.624, 18.868], [3.475, 4.216, 22.577], [3.239, 5.116, 16.191], [6.974, 5.648, 21.05], [3.475, 0.398, 21.055], [10.417, 6.007, 18.919], [1.252, 6.718, 16.82], [8.735, 8.876, 16.952], [5.534, 5.844, 16.946], [3.77, 3.225, 18.199], [1.728, 9.777, 20.758], [8.726, 8.315, 22.146], [7.008, 0.623, 18.871], [3.474, 7.023, 22.522], [10.475, 1.774, 22.521], [5.222, 4.53, 20.755], [9.23, 2.415, 14.281], [6.975, 9.464, 22.575], [6.932, 10.417, 15.028], [3.506, 0.687, 18.943], [1.559, 9.408, 17.511], [0.08, 10.281, 15.542], [1.495, 3.901, 17.731], [5.405, 5.253, 12.556], [6.21, 6.684, 11.776], [7.726, 4.159, 15.096], [2.851, 8.6, 13.387], [10.281, 9.977, 17.205], [5.382, 8.323, 16.582], [9.173, 1.369, 13.041], [3.709, 4.827, 12.103], [1.36, 9.522, 13.29], [6.183, 2.799, 16.526], [2.024, 5.602, 12.107], [0.006, 1.041, 18.559], [9.138, 3.653, 17.494], [0.107, 9.962, 14.054], [5.324, 5.93, 14.2], [9.2, 10.236, 13.366], [7.542, 10.142, 13.654], [5.192, 0.428, 17.029], [8.744, 9.516, 12.016]]}, "run_times": ["melt and quench of 2 cells with the learned potential PET-MAD, 64 runs (164 atoms): 2,217 to 6,527 s each on 4 vCPUs (AMD EPYC, Intel Xeon).", "r²SCAN relaxation, 128 runs (164 atoms): 104 to 839 s each on 16 vCPUs (AMD EPYC, Intel Xeon).", "HSE06 single point, 4 runs (164 atoms): 380 to 562 s each on 16 vCPUs (AMD EPYC)."]}